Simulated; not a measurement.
{"formula": "Cs3Ba2PuO6", "space_group": "C2/m", "property": "refractive index and optical absorption", "method": {"name": "r²SCAN by independent particles, moved to HSE06's gap, without excitons, local fields, phonons or spin–orbit coupling", "program": "dft", "known_error": "We have no test on magnets, and in our tests on 54 other crystals with direct gaps over 1.2 eV, it missed the refractive index measured below the gap by 3% on average."}, "notes": ["Spin–orbit coupling, which is left out, splits a partly filled f shell, and may change the gap and this spectrum markedly.", "The onsets share the error of HSE06's gap. We have no test on such magnets, and in our tests on four magnetic dioxides of actinides HSE06 missed the measured gap by 0.3 eV on average.", "The remaining notes are on the crystal's structure and ground state.", "A partly filled 5f shell has several states in r²SCAN, and a calculation can end in one that is up to 0.1 eV per atom above the lowest, with another gap and another ranking of the magnetic orders.", "r²SCAN puts the filled 5f levels of plutonium too high and the empty ones too low, so the real gap may be much wider than r²SCAN's, as it was by 1.5 to 2 eV in our tests of three dioxides.", "r²SCAN can choose the wrong magnetic order, or give one to a crystal that really has none."], "caution": "Some of these results are doubtful; see the notes after them.", "structure": {"cell": {"a": 6.656, "b": 11.516, "c": 7.138, "beta": 107.75}, "sites": [["Cs", "2a", 0, 0, 0], ["Cs", "4g", 0, 0.3339, 0], ["Ba", "4h", 0, 0.1665, 0.5], ["Pu", "2d", 0, 0.5, 0.5], ["O", "4i", 0.2847, 0, 0.6796], ["O", "8j", 0.1947, 0.3636, 0.6737]], "relaxed_in": "r²SCAN", "starting_structure": "a calculated one from the Alexandria database"}, "values": {"refractive_index_at_long_wavelengths": 1.88, "electronic_permittivity": 3.53, "refractive_index_at_589_nm": 1.91, "refractive_index_at_589_nm_by_polarisation": {"nearly perpendicular to the ab plane": 1.89, "at 3° from a": 1.92, "along b": 1.93}, "birefringence_at_long_wavelengths": 0.037, "birefringence_at_589_nm": 0.04, "abbe_number": 34, "onset_of_direct_absorption_at_1_per_μm_eV": 4.09, "onset_above_band_gap_eV": 1.01, "onset_of_direct_absorption_at_10_per_μm_eV": 5.14, "direct_absorption_at_589_nm_per_μm": 0, "efficiency_of_an_ideal_solar_cell_0.5_μm_thick_by_direct_absorption_percent": 0.5}, "ground_state": {"method": "r²SCAN", "program": "dft", "energy_above_hull_meV_per_atom": 0, "magnetic_order": "antiferromagnetic"}, "notes_on_the_results": {"notes": ["Every transition is moved up by 1.74 eV, which makes the least direct gap 3.11 eV, as in HSE06. The band gap in HSE06 is 3.08 eV, and without phonons nothing is absorbed between the two.", "The transition across r²SCAN's least direct gap is forbidden or nearly so: its Kane energy 2|p|²/m is under 0.01 eV. No transition at that point up to 3.0 eV higher has a mean Kane energy of 1 eV.", "Direct absorption that is under 1 per μm, but can still matter in a thick piece, begins at the least direct gap of 3.11 eV.", "Some polarisation reaches 1 per μm at 3.69 eV, and at 4.18 eV all of them do, a spread of 0.49 eV. The first polarisation lies at 46° from c and the last at 18° from b, 48° apart. In between, the strongest absorption falls back to 1.0 per μm, at 4.08 eV.", "Up to 10 eV, the mean ε₂, smoothed by 0.1 eV, has peaks of 0.92 at 5.2 eV, 4.2 at 6.6 eV, 2.9 at 7.8 eV and 3.3 at 9.0 eV.", "Sunlight (AM1.5G) offers 1.4 mA/cm² above the band gap of 3.08 eV, of which a film 500 nm thick on a mirror, with no reflection at its front, absorbs 0.2. With only the radiative loss of a perfect absorber with that gap, a film's efficiency would be 0.5%. That is as uncertain as the absorption near the edge.", "The shift exceeds the gap that it corrects, so the strength of the absorption near the edge is uncertain. Where that absorption is strong, the index is uncertain too, even at long wavelengths. In a magnet one shift for all transitions is crude, and those within an ion's own shell, which colour many such crystals, are missing. With Pu, spin–orbit coupling could lower the edge by anything from almost nothing to about 1.2 eV, and no value from this spectrum is corrected for that. If p, d or f levels of Pu form a band edge, spin–orbit coupling mixes them, which can brighten a weak or forbidden transition, though not one that parity forbids, and can shrink the spread between polarisations. r²SCAN misplaces the f levels of Pu, so the transitions from or to them are unreliable.", "The remaining notes are on the crystal's structure and ground state.", "The ground state's moments on plutonium are the spins alone, without the orbital moments that spin–orbit coupling brings. The real moments on plutonium, and their order, may be quite different, or they may vanish."]}, "run_times": {"this_property": ["HSE06 single point with band energies, 2 runs (24 atoms, 18 k-points, bands at 8 k-points, spin-polarised): 34 to 37 min each on 32 vCPUs (Intel Xeon).", "PBEsol+U single point, 2 runs (24 atoms, 6 k-points, spin-polarised): 23 to 83 s each on 4 vCPUs (Intel Xeon).", "PBEsol+U search for the lowest filling of the orbitals (24 atoms, 6 k-points, spin-polarised, light settings): 3.9 min on 4 vCPUs (Intel Xeon).", "r²SCAN single point with independent-particle optics, with its SCF unconverged, 2 runs (24 atoms, 90 k-points, 142 empty bands, spin-polarised): 8.9 to 12 min each on 16 vCPUs (Intel Xeon).", "r²SCAN single point with independent-particle optics, 2 runs (24 atoms, 90 k-points, spin-polarised): 13 min (1 k-point for the optics, 79 empty bands) and 2.0 h (142 empty bands, k·p interpolation between the k-points) on 16 vCPUs (Intel Xeon).", "Together these used 79 vCPU-hours."]}}